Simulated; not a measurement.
{"formula": "CsAu(SeO4)2", "space_group": "C2/m", "property": "refractive index and optical absorption", "method": {"name": "r²SCAN by independent particles, moved to HSE06's gap, without excitons, local fields, phonons or spin–orbit coupling", "program": "dft", "known_error": "In our tests on 54 crystals with direct gaps over 1.2 eV, it missed the refractive index measured below the gap by 3% on average, while Abbe numbers were about a quarter too high, and absorption near the edge was often only half the measured."}, "notes": ["Local fields, which are strong in a molecule or a molecular ion, would lower the index most along its bonds, and can halve the birefringence. If p, d or f levels of Au form a band edge, spin–orbit coupling mixes them, which can brighten a weak or forbidden transition, though not one that parity forbids, and can shrink the spread between polarisations.", "If this gap lies between the filled and the empty d levels of Au, excitations within that shell can absorb light far below it.", "The onsets share the error of HSE06's gap. In our one test on a compound with trivalent Cu, Ag or Au, the mixed-valent AgO, HSE06's gap was a few tenths of an eV narrower than the measured one, though it often overstates other metals' gaps between d levels.", "Coordinates of k are in the reciprocal axes of the conventional cell.", "The remaining notes are on the crystal's structure and ground state.", "In our tests on compounds of Rh, Ir, Pd, Pt or Au with oxygen or a halogen, the gap in r²SCAN was typically 30 to 50% narrower than HSE06's, which may itself be too wide."], "caution": "Some of these results are doubtful; see the notes after them.", "values": {"refractive_index_at_long_wavelengths": 1.84, "electronic_permittivity": 3.38, "refractive_index_at_589_nm": 1.89, "refractive_index_at_589_nm_by_polarisation": {"at 31° from c": 1.72, "along b": 1.95, "at 56° from a": 1.98}, "birefringence_at_long_wavelengths": 0.219, "birefringence_at_589_nm": 0.26, "abbe_number": 21, "onset_of_direct_absorption_at_1_per_μm_eV": 3.74, "onset_above_band_gap_eV": 0.55, "onset_of_direct_absorption_at_10_per_μm_eV": 3.8, "direct_absorption_at_589_nm_per_μm": 0, "efficiency_of_an_ideal_solar_cell_0.5_μm_thick_by_direct_absorption_percent": 0.5}, "structure": {"cell": {"a": 10.831, "b": 5.298, "c": 7.909, "beta": 115.32}, "sites": [["Cs", "2a", 0, 0, 0], ["Au", "2d", 0, 0.5, 0.5], ["Se", "4i", 0.1949, 0, 0.6446], ["O", "4i", 0.1758, 0, 0.4314], ["O", "4i", 0.3467, 0, 0.8111], ["O", "8j", 0.1124, 0.2482, 0.6918]], "relaxed_in": "r²SCAN", "starting_structure": "a calculated one, made by putting other elements into a structure from the Materials Project or the Crystallography Open Database and relaxing it with the learned potential PET-OMat"}, "ground_state": {"method": "r²SCAN", "program": "dft", "energy_above_hull_meV_per_atom": 0, "magnetic_order": "none"}, "notes_on_the_results": {"notes": ["Every transition is moved up by 1.31 eV, which makes the least direct gap 3.20 eV, as in HSE06. That is also its band gap, to within 0.02 eV.", "The transition across r²SCAN's least direct gap, at a point near k = (0, 0.49, 0.5), is forbidden or nearly so: its Kane energy 2|p|²/m is under 0.01 eV. The first transition at that point whose mean Kane energy is 1 eV or more lies 2.55 eV higher.", "Direct absorption that is under 1 per μm, but can still matter in a thick piece, begins at the least direct gap of 3.20 eV.", "Some polarisation reaches 1 per μm at 3.73 eV, and at 4.82 eV all of them do, a spread of 1.09 eV. The first polarisation lies at 49° from a and the last at 13° from c, 80° apart.", "Up to 10 eV, the mean ε₂, smoothed by 0.1 eV, has 5 peaks, of which the lowest in energy and the most prominent are 1.6 at 4.8 eV, 3.2 at 5.9 eV, 2.2 at 7.2 eV and 3.1 at 9.5 eV.", "Sunlight (AM1.5G) offers 1.1 mA/cm² above the band gap of 3.19 eV, of which a film 500 nm thick on a mirror, with no reflection at its front, absorbs 0.2. With only the radiative loss of a perfect absorber with that gap, a film's efficiency would be 0.5%.", "Spin–orbit coupling, which is left out, widens the least direct gap by 0.08 eV, and may move the onsets by as much.", "In hindsight, the test on AgO probably shows no error of HSE06's."]}, "run_times": {"this_property": ["HSE06 single point with band energies (12 atoms, 60 k-points, bands at 6 k-points): 21 s on 16 vCPUs (AMD EPYC).", "r²SCAN single point with independent-particle optics (12 atoms, 100 k-points, 96 bands, k·p interpolation between the k-points): 59 s on 4 vCPUs (Intel Xeon).", "r²SCAN single point with independent-particle optics (12 atoms, 100 k-points, 1 k-point for the optics, 19 empty bands): 20 s on 4 vCPUs (Intel Xeon).", "Together these used 11 vCPU-minutes."]}}